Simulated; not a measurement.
{"material": "amorphous ZrO₂", "defect": "interstitial N", "method": "These results are calculated by density functional theory, in the hybrid HSE06 unless a key names another functional. The film is modelled by 6 periodic cells, with no surface, which were chosen from 12 for a low energy and a wide gap. First the learned potential PET-MAD-S 1.6 quenched them from the melt at about 70 K/ps, with springs to keep hot anions from pairing. r²SCAN then aged each by keeping whichever of over 100 local disturbances lowered it, and r²SCAN+rVV10 relaxed it to zero stress. Plain r²SCAN then relaxed its atoms once more. Each site is a random hollow of a cell. The film only relaxes about the defect, and isn't melted or annealed with it, so an impurity that was there during growth may be bonded otherwise. The search can move the defect by a bond or more, and to another place at each charge. Our plane-wave PAW DFT code relaxed each charge at fixed volume and spin, first in r²SCAN (500 eV) from distorted starts and from the neighbouring charges' structures, and then in HSE06 (450 eV) from the best of those, at Γ. Spin–orbit coupling and zero-point motion are left out. Charged cells have Kumagai and Oba's correction, and vertical levels that of Gake et al., both in our own code, with the film's dielectric constants from perturbation theory in r²SCAN, at Γ in one to three of its cells.", "known_error": "In our tests, mostly on vacancies, H and main-group guests in oxides and nitrides, a site's thermodynamic level in HSE06 moved by 0.05 eV in VASP at the same structures (root mean square), by 0.2 in a cell four times as large, and by 0.2 with 60% more starts, which moved a mean of six sites by 0.1. Most hardly moved, and a few by 1 eV or more. Those starts moved HSE06's vertical levels by 0.4 eV, and formation energies in both HSE06 and r²SCAN by 0.2, apart from two sites in Si₃N₄. Where we compared them, HSE06's gaps of such cells lay from about 1.5 eV under measured ones (SiO₂ and AlN) to about 1 over (Nb₂O₅), so whether a level near an edge is in a real film's gap isn't settled.", "check_against_measurements": "In HSE06, eleven vertical levels in amorphous oxides were 0.9 eV from measured absorption, photoemission and detrapping energies (root mean square), which misses our bar of 0.6, though an absorption also has the attraction that these leave out. The error in a change was 1.2 eV, against 2.1 for predicting none. HSE06's thermodynamic levels in two silicate glasses failed against redox potentials in melts: under 80% of pairs were in order, and changes were worse than predicting none. A melt compensates each charge and these cells don't, and the errors follow the defect's charge, by about 1 eV for each unit.", "definitions": "A level is the Fermi level at which two relaxed charges are equal in energy, whatever barrier lies between them. A vertical level keeps the atoms of its first charge, and has no attraction between electron and hole. Each method's edges are its own highest filled and lowest empty levels of the same cell with nothing added. They can be tail states, and they and the film's own traps can lie on the miscoordinated atoms that a fast quench leaves. U is the level at which a charge gains an electron less that at which it loses one. It is given only at sites where every carrier is on or beside the defect, so its mean needn't be the difference of the mean levels. A carrier counts as spread if under about half of it lies in a sphere of 15 atoms' volume. So small a cell can't hold a shallow, hydrogen-like state. A state with no unpaired electron is spin-restricted. Each method has its own state of each charge, which is the lowest that it found, except that one with a spread carrier has to be 0.7 eV lower to count, and one with a carrier trapped elsewhere 0.5 eV. Charges that weren't tried can be lower, as the film itself can trap further carriers. A bond is any contact within 0.45 Å of the covalent radii's sum that no third atom bridges at over 80°. Formation energies have the Fermi level at the method's own valence edge, and exchange atoms with N₂ molecules. They leave out what the glass itself gained, where undoing the defect shows a gain. An atom's spin or share is that in its Voronoi cell.", "charges_tried": ["+1", "0", "−1", "−2", "−3"], "site": "6 of 6", "place_angstrom": [0.5, 9.68, 7.24], "the_host_cells_atoms_by_number_of_bonds_in_r2scan": {"O": {"2": 3, "3": 46, "4": 23}, "Zr": {"5": 1, "6": 15, "7": 19, "8": 1}}, "structure_before_relaxing_made_from_the_r2scan_host": {"lattice_angstrom": [[10.994, 0.081, 0.074], [0.081, 10.905, 0.126], [0.074, 0.126, 11.398]], "positions_angstrom": {"O1": [4.86, 6.27, 2.72], "O2": [1.33, 9.78, 9.16], "O3": [1.56, 4.63, 2.19], "O4": [8.63, 9.08, 5.44], "O5": [1.15, 8.59, 0.86], "O6": [3.17, 3.55, 7.18], "O7": [1.29, 1.63, 1.76], "O8": [3.25, 0.79, 4.55], "O9": [8.78, 1.88, 11.35], "O10": [1.94, 6.89, 8.3], "O11": [4.23, 0.2, 7.14], "O12": [4.74, 4.0, 4.58], "O13": [1.36, 8.25, 5.72], "O14": [10.68, 7.02, 3.38], "O15": [9.12, 9.49, 0.29], "O16": [6.85, 5.17, 5.95], "O17": [9.93, 2.84, 2.06], "O18": [4.96, 5.86, 8.53], "O19": [7.55, 9.6, 9.31], "O20": [2.74, 5.62, 5.71], "O21": [7.05, 10.8, 6.62], "O22": [7.15, 7.21, 10.56], "O23": [6.08, 8.7, 4.34], "O24": [2.41, 1.27, 8.63], "O25": [8.53, 10.79, 3.04], "O26": [8.61, 3.41, 7.22], "O27": [5.68, 0.13, 3.44], "O28": [7.58, 5.42, 1.07], "O29": [0.25, 1.06, 4.26], "O30": [7.29, 3.99, 10.38], "O31": [9.87, 10.48, 9.27], "O32": [3.7, 9.11, 5.3], "O33": [3.99, 8.4, 8.26], "O34": [10.1, 6.32, 1.08], "O35": [4.88, 6.81, 5.82], "O36": [9.74, 4.17, 11.08], "O37": [2.22, 6.03, 0.09], "O38": [5.79, 3.35, 7.77], "O39": [5.4, 1.76, 5.48], "O40": [8.26, 4.4, 3.23], "O41": [3.13, 10.69, 11.05], "O42": [10.56, 3.95, 4.82], "O43": [4.65, 7.76, 10.76], "O44": [3.84, 3.52, 2.21], "O45": [0.65, 4.57, 8.17], "O46": [1.56, 3.14, 10.99], "O47": [7.77, 1.54, 8.84], "O48": [0.28, 0.12, 0.01], "O49": [0.97, 2.34, 6.91], "O50": [8.19, 2.13, 5.07], "O51": [9.76, 0.25, 6.69], "O52": [10.43, 7.45, 10.1], "O53": [6.68, 10.76, 0.66], "O54": [9.17, 5.47, 8.89], "O55": [4.88, 5.27, 11.4], "O56": [10.93, 6.08, 6.26], "O57": [7.51, 7.74, 2.2], "O58": [3.2, 4.48, 9.71], "O59": [2.13, 3.36, 4.54], "O60": [9.99, 8.19, 7.39], "O61": [2.49, 6.91, 3.2], "O62": [8.65, 6.5, 4.8], "O63": [4.62, 2.54, 10.69], "O64": [10.85, 9.64, 4.29], "O65": [10.77, 2.22, 9.39], "O66": [2.59, 9.57, 2.97], "O67": [6.43, 2.47, 2.07], "O68": [5.2, 10.3, 9.78], "O69": [3.85, 0.82, 1.68], "O70": [1.78, 10.8, 6.7], "O71": [5.13, 8.7, 1.71], "O72": [6.96, 8.06, 7.41], "Zr73": [1.81, 3.17, 8.94], "Zr74": [4.86, 4.76, 6.45], "Zr75": [8.81, 6.31, 2.68], "Zr76": [0.59, 2.77, 3.28], "Zr77": [10.78, 2.15, 0.3], "Zr78": [8.27, 11.0, 10.63], "Zr79": [2.06, 10.68, 1.35], "Zr80": [8.59, 9.63, 7.56], "Zr81": [4.85, 0.69, 11.36], "Zr82": [5.99, 8.37, 9.26], "Zr83": [1.09, 4.3, 6.12], "Zr84": [8.92, 3.3, 9.26], "Zr85": [1.01, 6.73, 1.73], "Zr86": [5.31, 10.55, 5.5], "Zr87": [2.97, 1.64, 6.38], "Zr88": [1.74, 10.13, 4.79], "Zr89": [10.83, 6.56, 8.28], "Zr90": [9.38, 0.24, 4.6], "Zr91": [4.16, 8.17, 3.35], "Zr92": [8.58, 4.17, 5.24], "Zr93": [4.9, 2.08, 3.3], "Zr94": [6.91, 7.29, 5.61], "Zr95": [7.09, 1.93, 6.89], "Zr96": [8.93, 6.11, 10.81], "Zr97": [6.99, 9.75, 2.47], "Zr98": [0.28, 0.51, 7.99], "Zr99": [10.95, 9.33, 10.79], "Zr100": [10.35, 7.87, 5.25], "Zr101": [8.01, 3.36, 1.32], "Zr102": [3.33, 10.3, 8.94], "Zr103": [2.94, 4.11, 0.49], "Zr104": [3.01, 7.53, 6.56], "Zr105": [3.26, 4.99, 3.58], "Zr106": [5.44, 4.09, 9.67], "Zr107": [3.37, 6.56, 9.74], "Zr108": [5.81, 6.78, 0.9], "N109": [0.5, 9.68, 7.24]}}, "gap_in_hse06_ev": 5.24, "gap_in_r2scan_ev": 4.07, "levels": [{"charges": "+1/0", "above_valence_edge_in_hse06_ev": 2.31, "below_conduction_edge_in_hse06_ev": 2.93, "above_valence_edge_in_r2scan_ev": 1.49}, {"charges": "0/−1", "above_valence_edge_in_hse06_ev": 2.64, "below_conduction_edge_in_hse06_ev": 2.6, "above_valence_edge_in_r2scan_ev": 2.05}, {"charges": "−1/−2", "above_valence_edge_in_hse06_ev": 4.0, "below_conduction_edge_in_hse06_ev": 1.24, "above_valence_edge_in_r2scan_ev": 2.99}, {"charges": "−2/−3", "above_valence_edge_in_hse06_ev": 2.04, "below_conduction_edge_in_hse06_ev": 3.2, "above_valence_edge_in_r2scan_ev": 1.42}, {"charges": "−1/−3", "above_valence_edge_in_hse06_ev": 3.02, "below_conduction_edge_in_hse06_ev": 2.22, "above_valence_edge_in_r2scan_ev": 2.21}], "vertical_levels": [{"from_charge": "+1", "to_charge": "0", "above_valence_edge_in_hse06_ev": 3.67, "below_conduction_edge_in_hse06_ev": 1.57}, {"from_charge": "0", "to_charge": "+1", "above_valence_edge_in_hse06_ev": 1.29, "below_conduction_edge_in_hse06_ev": 3.95}, {"from_charge": "0", "to_charge": "−1", "above_valence_edge_in_hse06_ev": 4.53, "below_conduction_edge_in_hse06_ev": 0.71}, {"from_charge": "−1", "to_charge": "0", "above_valence_edge_in_hse06_ev": 1.32, "below_conduction_edge_in_hse06_ev": 3.92}, {"from_charge": "−2", "to_charge": "−1", "above_valence_edge_in_hse06_ev": 0.84, "below_conduction_edge_in_hse06_ev": 4.4}, {"from_charge": "−2", "to_charge": "−3", "above_valence_edge_in_hse06_ev": 4.18, "below_conduction_edge_in_hse06_ev": 1.06}, {"from_charge": "−3", "to_charge": "−2", "above_valence_edge_in_hse06_ev": 0.87, "below_conduction_edge_in_hse06_ev": 4.37}], "u_by_charge_in_hse06_ev": {"0": 0.33, "−1": 1.36, "−2": -1.96}, "states_in_hse06": [{"charge": "+1", "unpaired_electrons": 0, "carriers": "on or beside the defect", "lowest_of_the_charges_tried_at_fermi_levels": "below 2.31 eV", "formation_energy_in_hse06_ev": 1.29, "formation_energy_in_r2scan_ev": 1.76, "correction_included_in_hse06_ev": 0.18, "bonds_of_the_added_N": "O at 1.21, Zr at 2.31, Zr at 2.32 Å", "new_bonds_between_anions": ["O2–N109 at 1.21 Å"], "other_minima": [{"uncorrected_energy_over_this_in_hse06_ev": 0.42, "unpaired_electrons": 0}], "unpaired_electrons_tried_in_either_method": [0, 2], "starts": {"HSE06": 2, "r²SCAN": 23}, "largest_force_ev_per_angstrom": 0.035, "relaxed_positions_of_atoms_that_moved_over_0.15_angstrom": {"O2": [2.22, 9.37, 9.56], "O5": [0.93, 8.66, 0.97], "O7": [1.09, 1.49, 1.7], "O9": [8.68, 1.77, 11.23], "O10": [2.03, 7.03, 8.33], "O11": [4.38, 0.33, 7.12], "O15": [8.64, 9.52, 0.38], "O16": [6.8, 5.11, 5.8], "O19": [7.17, 9.51, 9.13], "O22": [7.22, 7.02, 10.55], "O30": [7.16, 3.87, 10.33], "O31": [9.64, 10.39, 9.34], "O33": [4.3, 8.63, 8.23], "O36": [9.59, 4.06, 11.14], "O39": [5.55, 1.77, 5.36], "O41": [3.46, 10.82, 11.2], "O43": [4.81, 7.89, 10.67], "O47": [7.82, 1.5, 8.69], "O48": [0.32, 0.04, -0.22], "O53": [6.58, 10.85, 0.79], "O54": [9.3, 5.4, 8.94], "O55": [4.78, 5.43, 11.36], "O58": [3.1, 4.65, 9.66], "O60": [10.14, 8.23, 7.43], "O63": [4.31, 2.87, 10.87], "O67": [6.18, 2.39, 1.79], "O68": [5.63, 11.49, 9.94], "O69": [3.65, 1.03, 1.91], "O72": [7.31, 7.72, 7.35], "Zr78": [7.78, 11.03, 10.44], "Zr81": [4.93, 1.18, 11.76], "Zr82": [6.13, 7.79, 9.03], "Zr99": [10.49, 9.31, 11.06], "Zr102": [4.06, 10.62, 9.11], "Zr107": [3.34, 6.71, 9.88], "N109": [1.09, 9.74, 9.4]}}, {"charge": "0", "unpaired_electrons": 1, "carriers": "on or beside the defect", "lowest_of_the_charges_tried_at_fermi_levels": "above 2.31 eV and below 2.64 eV", "formation_energy_in_hse06_ev": 3.59, "formation_energy_in_r2scan_ev": 3.25, "bonds_of_the_added_N": "O at 1.32, Zr at 2.22, Zr at 2.23 Å", "new_bonds_between_anions": ["O2–N109 at 1.32 Å"], "atoms_with_most_spin": [{"atom": "N109", "spin": 0.62}, {"atom": "O2", "spin": 0.27, "from_the_added_atom_angstrom": 1.3, "bonds": "N at 1.32, Zr at 2.17, Zr at 2.63 Å"}], "unpaired_electrons_tried_in_either_method": [1, 3], "starts": {"HSE06": 1, "r²SCAN": 28}, "largest_force_ev_per_angstrom": 0.025, "relaxed_positions_of_atoms_that_moved_over_0.15_angstrom": {"O2": [2.28, 9.21, 9.63], "O5": [0.95, 8.68, 0.98], "O9": [8.69, 1.79, 11.22], "O15": [8.72, 9.49, 0.24], "O16": [6.81, 5.11, 5.81], "O18": [5.02, 5.99, 8.6], "O19": [7.24, 9.5, 9.12], "O22": [7.21, 7.02, 10.53], "O30": [7.17, 3.88, 10.35], "O31": [9.67, 10.43, 9.29], "O33": [4.31, 8.58, 8.18], "O36": [9.6, 4.08, 11.13], "O37": [2.19, 6.21, 0.13], "O41": [3.43, 10.9, 11.24], "O43": [4.82, 7.96, 10.65], "O46": [1.45, 3.25, 10.99], "O53": [6.63, 10.86, 0.84], "O55": [4.79, 5.48, 11.37], "O58": [3.1, 4.69, 9.67], "O63": [4.34, 2.89, 10.86], "O67": [6.2, 2.41, 1.8], "O68": [5.59, 11.35, 9.98], "O69": [3.72, 1.03, 1.94], "O72": [7.28, 7.75, 7.31], "Zr78": [7.81, 10.99, 10.46], "Zr81": [4.96, 1.19, 11.75], "Zr82": [6.14, 7.81, 9.02], "Zr94": [6.95, 7.22, 5.48], "Zr99": [10.61, 9.34, 10.95], "Zr102": [3.94, 10.54, 9.18], "Zr107": [3.32, 6.8, 9.86], "N109": [1.09, 9.63, 9.25]}}, {"charge": "−1", "unpaired_electrons": 0, "carriers": "on or beside the defect", "lowest_of_the_charges_tried_at_fermi_levels": "above 2.64 eV and below 3.02 eV", "formation_energy_in_hse06_ev": 6.23, "formation_energy_in_r2scan_ev": 5.3, "correction_included_in_hse06_ev": 0.01, "bonds_of_the_added_N": "O at 1.43, Zr at 2.12, Zr at 2.21, Zr at 2.22 Å", "new_bonds_between_anions": ["O29–N109 at 1.43 Å"], "other_minima": [{"uncorrected_energy_over_this_in_hse06_ev": 0.42, "unpaired_electrons": 0}], "unpaired_electrons_tried_in_either_method": [0, 2], "starts": {"HSE06": 2, "r²SCAN": 32}, "largest_force_ev_per_angstrom": 0.03, "relaxed_positions_of_atoms_that_moved_over_0.15_angstrom": {"O4": [8.54, 8.96, 5.51], "O7": [1.62, 2.18, 1.3], "O8": [3.4, 0.67, 4.63], "O17": [10.01, 2.88, 1.91], "O25": [8.55, 10.53, 3.05], "O29": [-0.29, 1.16, 3.97], "O41": [3.06, 10.78, 11.17], "O46": [1.24, 3.57, 10.74], "O48": [0.28, 0.21, 0.15], "O64": [10.79, 9.72, 4.65], "O70": [1.67, 10.87, 6.59], "Zr76": [0.69, 2.79, 3.11], "Zr77": [10.79, 2.25, 0.14], "Zr79": [2.02, 10.97, 1.59], "Zr90": [9.11, 0.12, 4.69], "Zr103": [2.8, 3.96, 0.49], "N109": [0.98, 11.6, 3.45]}}, {"charge": "−2", "unpaired_electrons": 1, "carriers": "on or beside the defect", "formation_energy_in_hse06_ev": 10.23, "formation_energy_in_r2scan_ev": 8.29, "correction_included_in_hse06_ev": 0.15, "bonds_of_the_added_N": "Zr at 2.09, Zr at 2.11, Zr at 2.14 Å", "atoms_with_most_spin": [{"atom": "N109", "spin": 0.75}, {"atom": "O29", "spin": 0.12, "from_the_added_atom_angstrom": 2.3, "bonds": "Zr at 1.87, Zr at 1.99 Å"}], "unpaired_electrons_tried_in_either_method": [1], "starts": {"HSE06": 3, "r²SCAN": 26}, "largest_force_ev_per_angstrom": 0.015, "relaxed_positions_of_atoms_that_moved_over_0.15_angstrom": {"O4": [8.51, 8.89, 5.55], "O7": [1.6, 2.14, 1.29], "O8": [3.41, 0.64, 4.61], "O14": [10.66, 7.18, 3.35], "O17": [10.01, 2.91, 1.86], "O25": [8.56, 10.46, 3.05], "O27": [5.84, 0.19, 3.53], "O29": [-0.74, 1.55, 4.1], "O36": [9.61, 4.21, 11.01], "O39": [5.28, 1.76, 5.63], "O42": [10.58, 4.1, 4.74], "O46": [1.24, 3.56, 10.72], "O48": [0.29, 0.17, 0.15], "O50": [7.86, 2.22, 5.07], "O64": [10.79, 9.8, 4.67], "O66": [2.72, 9.43, 2.9], "O70": [1.68, 10.86, 6.58], "Zr76": [0.61, 2.67, 3.17], "Zr77": [10.81, 2.23, 0.13], "Zr79": [2.05, 10.86, 1.55], "Zr88": [1.84, 10.03, 4.73], "Zr90": [9.1, 0.24, 4.66], "Zr103": [2.76, 3.94, 0.51], "N109": [1.27, 11.58, 3.42]}}, {"charge": "−3", "unpaired_electrons": 0, "lowest_of_the_charges_tried_at_fermi_levels": "above 3.02 eV", "formation_energy_in_hse06_ev": 12.27, "formation_energy_in_r2scan_ev": 9.72, "correction_included_in_hse06_ev": 0.36, "bonds_of_the_added_N": "Zr at 2.09, Zr at 2.16, Zr at 2.23, Zr at 2.29 Å", "unpaired_electrons_tried_in_either_method": [0], "starts": {"HSE06": 1, "r²SCAN": 15}, "largest_force_ev_per_angstrom": 0.025, "relaxed_positions_of_atoms_that_moved_over_0.15_angstrom": {"O4": [8.47, 8.76, 5.51], "O5": [1.06, 8.39, 0.75], "O7": [1.57, 2.12, 1.43], "O8": [3.3, 0.53, 4.64], "O11": [4.05, -0.01, 7.19], "O13": [1.38, 8.11, 5.84], "O17": [10.02, 2.87, 1.82], "O19": [7.47, 9.68, 9.21], "O25": [8.6, 10.58, 3.06], "O26": [8.65, 3.26, 7.03], "O27": [5.85, 0.31, 3.59], "O29": [-1.32, 2.15, 4.29], "O32": [3.69, 8.95, 5.3], "O36": [9.68, 4.2, 10.94], "O37": [2.25, 5.87, 0.16], "O39": [5.07, 1.75, 5.76], "O40": [8.37, 4.41, 3.05], "O41": [3.02, 10.77, 11.15], "O42": [10.75, 4.31, 4.64], "O44": [4.0, 3.5, 2.3], "O46": [1.36, 3.41, 10.77], "O48": [0.29, 0.16, 0.17], "O50": [7.16, 2.68, 4.86], "O51": [9.68, 0.2, 6.49], "O62": [8.64, 6.36, 4.74], "O63": [4.55, 2.48, 10.83], "O64": [10.87, 9.44, 4.48], "O66": [2.63, 9.42, 2.89], "O67": [6.6, 2.52, 1.98], "O69": [3.85, 0.73, 1.8], "O70": [1.57, 10.85, 6.53], "Zr77": [10.82, 2.2, 0.12], "Zr79": [2.01, 10.98, 1.68], "Zr81": [4.77, 0.6, 11.5], "Zr88": [1.82, 9.94, 4.74], "Zr90": [9.76, 0.28, 4.32], "Zr92": [8.65, 4.06, 5.06], "Zr93": [5.44, 2.36, 3.56], "Zr95": [6.93, 1.98, 6.83], "Zr98": [0.19, 0.51, 7.85], "Zr100": [10.28, 7.72, 5.31], "Zr101": [8.12, 3.43, 1.16], "Zr102": [3.26, 10.3, 9.08], "Zr103": [2.86, 3.86, 0.58], "Zr107": [3.39, 6.46, 9.87], "N109": [0.8, 11.53, 3.54]}}]}